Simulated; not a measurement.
{"material": "amorphous Si₀.₇Mg₀.₃O₁.₇ on monolayer MoS₂", "family": "amorphous insulators on monolayer channels", "design": {"channel": "MoS2", "host": "Si", "guest": "Mg", "share": 0.3, "nitrogen": 0}, "what": "one periodic stack of amorphous Si₀.₇Mg₀.₃O₁.₇ and monolayer MoS₂, with two interfaces", "formula": "Mg15Mo12H8O89S24Si35", "method": "A stack is periodic, with one perfect trigonal prismatic sheet of 12 formula units between the two faces of a film of the insulator. The film was melted and quenched alone by the learned potential PET-MAD, with every mass set to 25 u, and four hydrogens on each face, which extra anions balance (two H₂O in an oxide). Restraints kept it within 21 Å, the anions apart, and each hydrogen on an anion near its face. That potential, with D3's dispersion, laid the sheet on the film and set the stack's height. Then r²SCAN+rVV10 relaxed its atoms for up to about eight steps at Γ, and r²SCAN at one other k-point lined up the sheet and the film's middle by the potentials at their atoms. The insulator's edges are medians over 6 cells of the glass alone, which PET-MAD quenched and r²SCAN relaxed. They are from PBE0 with 1/ε∞ of exact exchange, in one snapshot of PET-MAD's zero-point and 300 K vibrations. The sheet is cut from the 2H crystal, as r²SCAN+rVV10 relaxes that. Its edges are the free sheet's in HSE06, each moved as spin–orbit coupling moves r²SCAN's. The code is our DFT code, but for the crystal, the spin–orbit shifts and the glass's ε∞, which are VASP's.", "check_against_measurements": {"summary": "This method failed its check, against 20 barriers for holes by photoemission on MoS₂ and WS₂ of one or more layers. A change of insulator was 1.31 eV off (root mean square), where 0.5 was allowed and predicting no change gives 1.28. The values were 1.0 eV off, and the worst, one each of TiO₂ and ZnO, 2.5 eV. Three changes of channel on silica were 0.95 eV off, against 0.57. Six conduction edges by internal photoemission were from 0.4 eV too low to 1.4 eV too high. These figures are from before hydrogen was tethered to the anions in the melt. The channel's gap, which the barrier for electrons subtracts, is unchecked, as are the density, the permittivity and the bonds.", "properties": {}}, "caveats": ["The barriers rest on the dipoles of the film's faces, which the potential and the assumed amount of hydrogen set, and the standard errors leave that out. The potential feels no long-range field, and nothing keeps a film unpolarised. So a stack's barriers are for the film's middle, between faces whose own can differ by 2 eV. An insulator that is grown on a sheet may meet it quite differently, and its screening of the sheet's gap isn't included.", "A stack has a gap if r²SCAN gives it over 0.3 eV at its one k-point. The others are averaged in, and the mean is unsound if they are the majority.", "By our own rule, a cell is partly crystallised if its cations' strongest Bragg peak is over half a perfect crystal's. Glassy ones have 0.15 to 0.4 of it, and some lie between.", "The hybrid's gaps of these glasses can miss those of real films by about 2 eV either way. Silica's is 9.9 eV against a measured 8.9 (Afanas'ev and Stesmans, 2000).", "The quick quench leaves defects in some films, such as molecules of water, or silicon with under four anions."], "against_photoemission": "This very pair wasn't compared. In the check's SiO₂ on monolayer MoS₂, the insulator's conduction edge over the channel's valence edge is 1.41 eV above one group's measured value. In the check's SiO₂ on multilayer MoS₂, the insulator's conduction edge over the channel's valence edge is 0.97 eV above one group's measured value. This design may miss by another amount.", "this_stack": {"electron_barrier_ev": 1.813, "hole_barrier_ev": 4.542, "r2scan_gap_at_one_k_point_ev": 1.901}, "mean_of_all_stacks": {"electron_barrier_ev": 2.945, "hole_barrier_ev": 3.411, "percent_with_a_gap": 100.0}, "partly_crystallised": false, "strongest_bragg_peak_of_the_cations": 0.146, "closest_pair_across_without_hydrogen": {"atoms": "S–O", "angstrom": 2.9}, "hydrogens_on_no_anion": 0, "oxygens_with_two_or_more_hydrogens": 0, "silicons_with_under_four_anions": 0, "quench_ps": 13.8, "structure_from_learned_potential": {"lattice_angstrom": [[11.0, 0.0, 0.0], [-5.5, 9.526, 0.0], [0.0, 0.0, 27.853]], "sites_fractional": [["Mo", 0.1915, 0.6796, 0.0575], ["S", 0.8568, 0.346, 0.0001], ["S", 0.8581, 0.3462, 0.1116], ["Mo", 0.3566, 0.0127, 0.057], ["S", 0.027, 0.6805, 0.0021], ["S", 0.0235, 0.6795, 0.1129], ["Mo", 0.1892, 0.1792, 0.0566], ["S", 0.857, 0.8452, 0.0005], ["S", 0.8564, 0.8466, 0.1121], ["Mo", 0.3559, 0.5129, 0.0565], ["S", 0.0234, 0.1792, 1.0], ["S", 0.0225, 0.1794, 0.112], ["Mo", 0.5223, 0.8459, 0.0569], ["S", 0.1902, 0.514, 0.0007], ["S", 0.189, 0.5112, 0.1125], ["Mo", 0.5226, 0.3449, 0.0568], ["S", 0.1912, 0.0138, 0.0015], ["S", 0.1899, 0.0136, 0.1127], ["Mo", 0.6894, 0.679, 0.0565], ["S", 0.3567, 0.3458, 0.0011], ["S", 0.3556, 0.3464, 0.1122], ["Mo", 0.8567, 0.0129, 0.0558], ["S", 0.5227, 0.6801, 0.001], ["S", 0.523, 0.6791, 0.1124], ["Mo", 0.6895, 0.1786, 0.0559], ["S", 0.3564, 0.8462, 0.0012], ["S", 0.357, 0.8469, 0.1131], ["Mo", 0.8576, 0.5124, 0.0566], ["S", 0.522, 0.1785, 0.0006], ["S", 0.5231, 0.1794, 0.1124], ["Mo", 0.0244, 0.8467, 0.0569], ["S", 0.6894, 0.5112, 0.0015], ["S", 0.6904, 0.5128, 0.1123], ["Mo", 0.0235, 0.3455, 0.0559], ["S", 0.6882, 0.0111, 0.0004], ["S", 0.6907, 0.0128, 0.1119], ["Si", 0.2094, 0.3075, 0.7479], ["O", 0.7414, 0.3593, 0.779], ["O", 0.1279, 0.9994, 0.2864], ["O", 0.647, 0.8313, 0.5385], ["O", 0.1369, 0.6052, 0.5482], ["O", 0.8965, 0.1269, 0.5721], ["O", 0.9822, 0.8886, 0.6602], ["O", 0.4245, 0.2056, 0.5002], ["O", 0.5119, 0.0888, 0.3554], ["Mg", 0.9201, 0.3389, 0.3339], ["O", 0.174, 0.1056, 0.458], ["O", 0.0809, 0.034, 0.5432], ["O", 0.3038, 0.2368, 0.7308], ["O", 0.4644, 0.842, 0.8432], ["Mg", 0.5912, 0.3315, 0.3681], ["O", 0.5644, 0.7562, 0.6439], ["O", 0.3566, 0.5784, 0.5475], ["Si", 0.9616, 0.7543, 0.4138], ["O", 0.2927, 0.4119, 0.8946], ["Si", 0.3894, 0.4122, 0.4188], ["Si", 0.4816, 0.2899, 0.5517], ["O", 0.5495, 0.5258, 0.404], ["Si", 0.7528, 0.579, 0.5597], ["Si", 0.5534, 0.0504, 0.3022], ["Mg", 0.0232, 0.1391, 0.2838], ["O", 0.8194, 0.4454, 0.3509], ["Mg", 0.462, 0.094, 0.6509], ["Si", 0.1996, 0.9087, 0.7831], ["O", 0.9042, 0.5938, 0.5664], ["O", 0.916, 0.1705, 0.2377], ["O", 0.3218, 0.6094, 0.3228], ["O", 0.5058, 0.9521, 0.6678], ["Mg", 0.7678, 0.805, 0.6562], ["Si", 0.8503, 0.4431, 0.4076], ["O", 0.3448, 0.3888, 0.2955], ["Si", 0.4196, 0.2032, 0.7527], ["O", 0.9508, 0.6053, 0.4245], ["O", 0.2783, 0.4196, 0.3849], ["Si", 0.9917, 0.8704, 0.3158], ["O", 0.5916, 0.7496, 0.3571], ["O", 0.6572, 0.6489, 0.9077], ["O", 0.8851, 0.6205, 0.9128], ["O", 0.7822, 0.0933, 0.9058], ["O", 0.4053, 0.3841, 0.5604], ["O", 0.6303, 0.7649, 0.4517], ["Mg", 0.8051, 0.5121, 0.288], ["O", 0.3928, 0.8205, 0.3832], ["O", 0.226, 0.3563, 0.8032], ["Si", 0.4607, 0.9813, 0.4031], ["Si", 0.4421, 0.7971, 0.6472], ["O", 0.6986, 0.1213, 0.5166], ["O", 0.7222, 0.1524, 0.2975], ["Si", 0.9795, 0.5273, 0.6758], ["O", 0.8979, 0.3569, 0.5431], ["Mg", 0.0143, 0.0758, 0.6781], ["O", 0.899, 0.9495, 0.3156], ["Si", 0.0116, 0.923, 0.8589], ["Si", 0.636, 0.3306, 0.8248], ["O", 0.4837, 0.3674, 0.2212], ["Si", 0.2446, 0.5818, 0.7208], ["Si", 0.7727, 0.6314, 0.8765], ["O", 0.8138, 0.9831, 0.6883], ["O", 0.7566, 0.6719, 0.5115], ["O", 0.7055, 0.6438, 0.6027], ["O", 0.8057, 0.7311, 0.3996], ["O", 0.3986, 0.2682, 0.4102], ["Si", 0.3068, 0.4208, 0.5282], ["O", 0.6923, 0.1923, 0.2059], ["O", 0.3041, 0.6773, 0.6733], ["O", 0.2143, 0.7949, 0.8146], ["O", 0.2453, 0.9612, 0.6528], ["O", 0.3483, 0.0138, 0.4299], ["Si", 0.3365, 0.1428, 0.4515], ["O", 0.2669, 0.4482, 0.7153], ["Mg", 0.7254, 0.7752, 0.2936], ["O", 0.3852, 0.793, 0.5918], ["O", 0.9893, 0.0527, 0.8709], ["O", 0.2279, 0.5755, 0.8492], ["Mg", 0.5476, 0.6703, 0.5831], ["O", 0.8088, 0.0882, 0.8159], ["Si", 0.3193, 0.7286, 0.8211], ["Si", 0.1884, 0.4121, 0.8525], ["Si", 0.4482, 0.7591, 0.3407], ["O", 0.8836, 0.3933, 0.2645], ["O", 0.0296, 0.8404, 0.4634], ["Si", 0.097, 0.8458, 0.6772], ["O", 0.6947, 0.3539, 0.4314], ["Si", 0.72, 0.3099, 0.7244], ["O", 0.9116, 0.3362, 0.4105], ["O", 0.0511, 0.8441, 0.367], ["O", 0.1096, 0.8396, 0.7347], ["O", 0.0245, 0.3048, 0.8647], ["Mg", 0.6236, 0.0325, 0.8578], ["Si", 0.2552, 0.4375, 0.3279], ["O", 0.704, 0.1741, 0.6103], ["Si", 0.5033, 0.4548, 0.2708], ["O", 0.3272, 0.6765, 0.766], ["Mg", 0.8514, 0.1044, 0.7502], ["O", 0.8799, 0.9485, 0.4829], ["O", 0.5157, 0.8853, 0.3012], ["O", 0.6965, 0.4866, 0.8476], ["O", 0.4557, 0.0744, 0.2646], ["O", 0.9962, 0.4584, 0.6259], ["O", 0.1256, 0.1696, 0.6196], ["Mg", 0.5611, 0.9286, 0.5002], ["Mg", 0.7093, 0.0632, 0.6628], ["O", 0.544, 0.2364, 0.7103], ["O", 0.868, 0.7748, 0.846], ["O", 0.3523, 0.4284, 0.4729], ["O", 0.116, 0.9704, 0.8126], ["Si", 0.8163, 0.2335, 0.2457], ["O", 0.5749, 0.6204, 0.2646], ["O", 0.5952, 0.0209, 0.4346], ["O", 0.8144, 0.4475, 0.6906], ["Si", 0.0561, 0.1648, 0.569], ["Si", 0.8997, 0.1358, 0.8656], ["Si", 0.6456, 0.6953, 0.4032], ["O", 0.4224, 0.1726, 0.5927], ["Si", 0.7924, 0.1959, 0.5631], ["O", 0.6452, 0.41, 0.5497], ["Mg", 0.7443, 0.2092, 0.4544], ["Mg", 0.216, 0.06, 0.6023], ["O", 0.0914, 0.3309, 0.3176], ["O", 0.3649, 0.7962, 0.4991], ["O", 0.4898, 0.3021, 0.798], ["O", 0.3506, 0.0383, 0.765], ["O", 0.0348, 0.6864, 0.6589], ["Si", 0.0408, 0.9807, 0.4865], ["O", 0.885, 0.7208, 0.291], ["O", 0.7616, 0.1931, 0.7154], ["O", 0.0744, 0.5212, 0.719], ["O", 0.0871, 0.8971, 0.9049], ["Si", 0.3046, 0.7011, 0.5447], ["O", 0.1442, 0.3046, 0.5357], ["Si", 0.7345, 0.8043, 0.4989], ["O", 0.0516, 0.1918, 0.7341], ["O", 0.5975, 0.4134, 0.3051], ["O", 0.6118, 0.2038, 0.8568], ["Si", 0.9846, 0.5045, 0.5716], ["H", 0.2177, 0.0065, 0.2802], ["H", 0.5019, 0.1285, 0.236], ["H", 0.693, 0.1381, 0.1786], ["H", 0.4562, 0.3959, 0.1924], ["H", 0.2918, 0.3247, 0.8983], ["H", 0.5671, 0.6209, 0.8935], ["H", 0.0557, 0.7993, 0.9111], ["H", 0.873, 0.5279, 0.9153]]}, "structure_after_r2scan": {"lattice_angstrom": [[11.0, 0.0, 0.0], [-5.5, 9.526, 0.0], [0.0, 0.0, 27.853]], "sites_fractional": [["Mo", 0.1987, 0.6916, 0.061], ["S", 0.8644, 0.3587, 0.0035], ["S", 0.8657, 0.3579, 0.1157], ["Mo", 0.3643, 0.0249, 0.0603], ["S", 0.0339, 0.6925, 0.0053], ["S", 0.0313, 0.6919, 0.1168], ["Mo", 0.1973, 0.1912, 0.0601], ["S", 0.8647, 0.8572, 0.0036], ["S", 0.8644, 0.8589, 0.1161], ["Mo", 0.3646, 0.5255, 0.0603], ["S", 0.0314, 0.1912, 0.0031], ["S", 0.0306, 0.1913, 0.1157], ["Mo", 0.5307, 0.8578, 0.0605], ["S", 0.1988, 0.5262, 0.004], ["S", 0.1971, 0.5233, 0.1164], ["Mo", 0.5314, 0.3581, 0.0605], ["S", 0.1982, 0.0253, 0.0044], ["S", 0.1979, 0.0254, 0.1165], ["Mo", 0.6977, 0.6916, 0.0602], ["S", 0.3652, 0.3585, 0.0043], ["S", 0.3638, 0.3583, 0.1159], ["Mo", 0.8649, 0.0248, 0.0594], ["S", 0.5308, 0.6921, 0.0043], ["S", 0.5312, 0.6913, 0.1165], ["Mo", 0.6978, 0.1915, 0.0596], ["S", 0.3643, 0.8579, 0.0043], ["S", 0.365, 0.859, 0.1169], ["Mo", 0.8651, 0.5251, 0.0605], ["S", 0.5306, 0.1914, 0.0039], ["S", 0.5308, 0.1912, 0.1159], ["Mo", 0.0315, 0.8587, 0.0604], ["S", 0.6974, 0.5239, 0.005], ["S", 0.6984, 0.5253, 0.1166], ["Mo", 0.0315, 0.358, 0.0595], ["S", 0.6965, 0.0236, 0.0039], ["S", 0.6989, 0.0244, 0.1153], ["Si", 0.2086, 0.3158, 0.7453], ["O", 0.7382, 0.3734, 0.7779], ["O", 0.1265, 0.9926, 0.2848], ["O", 0.645, 0.8282, 0.536], ["O", 0.1368, 0.61, 0.5485], ["O", 0.8978, 0.1222, 0.5666], ["O", 0.9717, 0.8854, 0.6622], ["O", 0.4175, 0.197, 0.501], ["O", 0.5054, 0.0789, 0.3553], ["Mg", 0.9247, 0.3357, 0.3315], ["O", 0.1707, 0.0985, 0.4552], ["O", 0.0786, 0.0261, 0.5404], ["O", 0.3042, 0.2454, 0.7297], ["O", 0.4696, 0.8501, 0.8395], ["Mg", 0.5893, 0.3199, 0.366], ["O", 0.5604, 0.7566, 0.6441], ["O", 0.3531, 0.574, 0.5453], ["Si", 0.961, 0.7453, 0.4118], ["O", 0.3032, 0.4187, 0.8911], ["Si", 0.3912, 0.4059, 0.4177], ["Si", 0.4786, 0.2844, 0.5521], ["O", 0.5488, 0.5188, 0.4004], ["Si", 0.7478, 0.5745, 0.5591], ["Si", 0.546, 0.042, 0.3016], ["Mg", 0.0233, 0.1275, 0.2832], ["O", 0.8279, 0.4458, 0.3483], ["Mg", 0.4427, 0.0909, 0.6563], ["Si", 0.1928, 0.9081, 0.7833], ["O", 0.8998, 0.5899, 0.5655], ["O", 0.9051, 0.1513, 0.2399], ["O", 0.3215, 0.6009, 0.3226], ["O", 0.5019, 0.9566, 0.6647], ["Mg", 0.7611, 0.8064, 0.6578], ["Si", 0.8514, 0.4367, 0.405], ["O", 0.35, 0.3816, 0.2973], ["Si", 0.4144, 0.2078, 0.7539], ["O", 0.9509, 0.5973, 0.4236], ["O", 0.2751, 0.4095, 0.3851], ["Si", 0.9919, 0.8607, 0.3138], ["O", 0.5914, 0.7438, 0.3548], ["O", 0.6472, 0.6456, 0.9099], ["O", 0.8805, 0.6216, 0.9149], ["O", 0.7866, 0.1015, 0.9052], ["O", 0.4032, 0.3794, 0.5605], ["O", 0.628, 0.7551, 0.4491], ["Mg", 0.8064, 0.5029, 0.2846], ["O", 0.3907, 0.8114, 0.3831], ["O", 0.2246, 0.3638, 0.8002], ["Si", 0.4574, 0.972, 0.4031], ["Si", 0.4394, 0.7999, 0.6458], ["O", 0.6997, 0.1234, 0.5148], ["O", 0.7141, 0.1456, 0.298], ["Si", 0.9745, 0.527, 0.6747], ["O", 0.9057, 0.359, 0.5409], ["Mg", 0.0107, 0.0781, 0.6759], ["O", 0.8974, 0.9377, 0.315], ["Si", 0.0084, 0.9242, 0.8608], ["Si", 0.6343, 0.3363, 0.825], ["O", 0.4738, 0.3458, 0.2217], ["Si", 0.2416, 0.5878, 0.7191], ["Si", 0.7659, 0.6318, 0.8797], ["O", 0.8107, 0.9896, 0.6868], ["O", 0.7524, 0.6656, 0.5102], ["O", 0.7, 0.6411, 0.6014], ["O", 0.8054, 0.7221, 0.3971], ["O", 0.3998, 0.2613, 0.41], ["Si", 0.3088, 0.4174, 0.5266], ["O", 0.6836, 0.178, 0.2074], ["O", 0.2982, 0.6839, 0.6713], ["O", 0.2153, 0.7993, 0.8146], ["O", 0.2341, 0.9581, 0.6531], ["O", 0.3467, 0.0059, 0.4306], ["Si", 0.3341, 0.1357, 0.4511], ["O", 0.2674, 0.4563, 0.7122], ["Mg", 0.7287, 0.7662, 0.2882], ["O", 0.3905, 0.7922, 0.589], ["O", 0.9942, 0.059, 0.8725], ["O", 0.2345, 0.5824, 0.8477], ["Mg", 0.5449, 0.6725, 0.5827], ["O", 0.8176, 0.095, 0.8155], ["Si", 0.3225, 0.7351, 0.8196], ["Si", 0.1937, 0.4188, 0.8512], ["Si", 0.4467, 0.7521, 0.3399], ["O", 0.8836, 0.3816, 0.2631], ["O", 0.0277, 0.8327, 0.4614], ["Si", 0.0866, 0.8421, 0.6781], ["O", 0.6945, 0.3462, 0.4278], ["Si", 0.7147, 0.314, 0.7247], ["O", 0.9114, 0.3284, 0.4077], ["O", 0.0516, 0.8338, 0.365], ["O", 0.1038, 0.8331, 0.7349], ["O", 0.0316, 0.3117, 0.8649], ["Mg", 0.6303, 0.0378, 0.857], ["Si", 0.257, 0.4292, 0.3278], ["O", 0.7174, 0.1812, 0.6086], ["Si", 0.5033, 0.4417, 0.2695], ["O", 0.3256, 0.6831, 0.7638], ["Mg", 0.8529, 0.1113, 0.7495], ["O", 0.8767, 0.9407, 0.4799], ["O", 0.508, 0.8771, 0.3001], ["O", 0.6914, 0.4889, 0.8494], ["O", 0.4465, 0.0663, 0.265], ["O", 0.9957, 0.4592, 0.6252], ["O", 0.1232, 0.1628, 0.6165], ["Mg", 0.5597, 0.9299, 0.501], ["Mg", 0.7057, 0.0705, 0.6627], ["O", 0.5385, 0.2394, 0.7114], ["O", 0.8607, 0.7778, 0.8504], ["O", 0.3609, 0.4271, 0.472], ["O", 0.1051, 0.9654, 0.8122], ["Si", 0.8095, 0.2198, 0.2458], ["O", 0.5772, 0.607, 0.2619], ["O", 0.5936, 0.0133, 0.4338], ["O", 0.8089, 0.4459, 0.6887], ["Si", 0.0566, 0.1594, 0.5655], ["Si", 0.9055, 0.1428, 0.8661], ["Si", 0.6459, 0.6883, 0.4005], ["O", 0.4199, 0.1675, 0.5934], ["Si", 0.7986, 0.1978, 0.5605], ["O", 0.6419, 0.4049, 0.549], ["Mg", 0.745, 0.202, 0.4512], ["Mg", 0.2123, 0.0515, 0.5994], ["O", 0.0941, 0.3229, 0.316], ["O", 0.3638, 0.7943, 0.4972], ["O", 0.4847, 0.3043, 0.7994], ["O", 0.3406, 0.041, 0.7635], ["O", 0.0263, 0.6852, 0.6576], ["Si", 0.0374, 0.9729, 0.4836], ["O", 0.8876, 0.7124, 0.2881], ["O", 0.7531, 0.1943, 0.7172], ["O", 0.0707, 0.5237, 0.7181], ["O", 0.0891, 0.8989, 0.9051], ["Si", 0.3039, 0.6987, 0.5428], ["O", 0.1464, 0.2984, 0.5321], ["Si", 0.7305, 0.7973, 0.4966], ["O", 0.0517, 0.2004, 0.7302], ["O", 0.5997, 0.4017, 0.3032], ["O", 0.6145, 0.2067, 0.8541], ["Si", 0.9842, 0.5048, 0.5708], ["H", 0.2161, 0.0013, 0.2766], ["H", 0.4912, 0.1206, 0.2362], ["H", 0.6859, 0.1297, 0.1785], ["H", 0.4433, 0.3684, 0.1921], ["H", 0.2877, 0.3274, 0.8999], ["H", 0.5496, 0.5876, 0.9013], ["H", 0.0529, 0.8009, 0.9127], ["H", 0.87, 0.5297, 0.9182]]}, "definitions": "The barrier for holes is the channel's valence edge less the insulator's, and that for electrons is the insulator's conduction edge less the channel's. By our own rule, the glass's valence edge passes over one filled level for every 20 anions, which in oxides usually puts it 0.2 to 0.7 eV under the highest, and with nitrogen can put it further. Its conduction edge passes over up to as many empty levels that are spread over fewer than ten atoms.", "run_times": ["r²SCAN and HSE06 on the channel in our DFT code, 2 runs (3 to 12 atoms): 8 to 30 s each on 16 vCPUs (AMD EPYC, Intel Xeon).", "melt, quench and vibrations of the glass with PET-MAD, 6 runs (119 atoms): 2,478 to 2,575 s each on 4 vCPUs (AMD EPYC).", "r²SCAN relaxation of the glass in our DFT code, 6 runs (119 atoms): 84 to 289 s each on 16 vCPUs (AMD EPYC).", "levels of the glass in our DFT code, once with HSE06 and twice with dielectric-dependent PBE0, 6 runs (119 atoms): 257 to 471 s each on 16 vCPUs (AMD EPYC, Intel Xeon).", "melt and quench of the film with PET-MAD, 16 runs (147 atoms): 1,114 to 2,959 s each on 4 vCPUs (AMD EPYC, Intel Xeon).", "relaxation of the sheet on the film with PET-MAD and D3, 16 runs (183 atoms): 528 to 905 s each on 4 vCPUs (AMD EPYC).", "r²SCAN+rVV10 relaxation of the stack in our DFT code, 16 runs (183 atoms): 61 to 139 s each on 16 vCPUs (AMD EPYC)."]}